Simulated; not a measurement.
{"formula": "Y6PSe5", "space_group": "C2/m", "property": "optical response and colour of a metal", "method": {"name": "r²SCAN", "program": "dft", "known_error": "In our tests on 21 metals, its reflectance near 633 nm missed the measured one by 4 percentage points in the median, but by 19 to 28 in copper, TiN and AuAl₂, and in an earlier test by 38 in VN."}, "notes": ["The spectrum is that of independent particles, without local fields or spin–orbit coupling. The free electrons' damping isn't calculated, but taken as 0.1 eV. The transitions between bands are smeared by 0.1 eV, and their lifetimes, which would smooth peaks and dips, are left out.", "A reflectance is a flat surface's at normal incidence, and the colour is that of its mirror reflection in daylight. They and ε are means over polarisations. The film is free-standing and has that mean ε, and the sunlight is AM1.5G. The sphere is far smaller than the wavelength, and a value for a range is a mean over photon energy. The dip is the lowest clear local minimum from 390 to 750 nm, and its place is only rough.", "The lowest plasmon is taken as the first energy at which ε₁ rises through zero with an ε₂ under 2, or under 5 if that zero is sharp. The strongest peak of energy loss can lie far higher. Over 8 eV ε₁ often grazes zero, so the plasmon can be many eV wide, and another zero could have counted. Its energy hasn't been tested against measurement."], "values": {"unscreened_plasma_energy_of_free_electrons_eV": 3.51, "least_unscreened_plasma_energy_over_polarisations_eV": 3.0, "polarisation_of_plasmon_and_onset": "in the direction in which the crystal conducts best", "lowest_plasmon_eV": 16.84, "interband_onset_eV": null, "reflectance_percent": {"450 nm": 10, "550 nm": 34, "633 nm": 59, "650 nm": 62}, "permittivity_at_633_nm": {"ε1": -3.6, "ε2": 3.1}, "dip_in_reflectance": {"wavelength_nm": 440, "reflectance_percent": 10}, "interband_ε2": {"0.5 eV": 73, "0.75 eV": 54, "1 eV": 23, "1.25 eV": 10, "1.5 eV": 5.6, "2 eV": 2.8, "3 eV": 1.9, "5 eV": 7.5}, "plasmonic_quality_−ε1/ε2_at_633_nm": 1.2, "colour_CIELAB": {"L*": 66, "a*": 16, "b*": 45, "C*": 48}, "sunlight_absorbed_by_an_opaque_piece_percent": 43, "daylight_through_a_10_nm_film_percent": 76, "width_of_hyperbolic_range_eV": 0.0, "absorption_of_a_small_sphere_in_water_um2_per_um3": {"400 to 700 nm": 36, "700 to 1350 nm": 9.3}, "mean_interband_ε2_from_800_to_2500_nm": 30}, "structure": {"cell": {"a": 7.033, "b": 12.223, "c": 7.06, "beta": 109.43}, "sites": [["Y", "4i", 0.2358, 0, 0.7642], ["Y", "8j", 0.236, 0.1568, 0.2356], ["P", "2a", 0, 0, 0], ["Se", "2d", 0, 0.5, 0.5], ["Se", "4g", 0, 0.3333, 0], ["Se", "4h", 0, 0.1712, 0.5]], "relaxed_in": "r²SCAN", "starting_structure": "a calculated one from the Alexandria database"}, "ground_state": {"method": "r²SCAN", "program": "dft", "energy_above_hull_meV_per_atom": 0, "magnetic_order": "none"}, "notes_on_the_results": {"notes": ["The free electrons' plasma energy is 3.51 eV (3.9 nearly perpendicular to the bc plane, 3.5 along b and 3.0 at 10° from c). The plasmon is given for light polarised in the direction in which the crystal conducts best. That polarisation's ε₁ first rises through zero at 2.38 eV, but with an ε₂ of 2.3 that is too damped to count as a plasmon. With such a loss a zero counts only if its width is under a fifth of its energy, and this one's width is 0.80 eV. The lowest zero that is sharp, or has little loss, is the plasmon at 16.84 eV.", "Up to 8 eV, the mean ε₂ of the transitions between bands has local peaks of 76 at 0.5 eV and 8.3 at 6.6 eV. For light polarised in the direction in which the crystal conducts best, the ε₂ of the transitions between bands is already over 1 at 0.3 eV, the lowest energy that is looked at, so no onset is given. A clear window, in which it stays under 1 just above the plasmon, is looked for only where the plasmon lies under 5 eV.", "At 633 nm, by axis, ε is −4.0 + 2.8i at 32° from c, −3.7 + 2.9i along b and −3.2 + 3.6i at 51° from a. Depending on the polarisation, the reflectance runs from 53 to 63%, a contrast of 10 points.", "Between 0.5 and 5 eV, a small sphere of it in water absorbs with its most prominent peak at 2.02 eV, where its cross-section for each volume is 74 μm² per μm³ and ε is −3.1 + 2.4i for the polarisation that absorbs most. The sphere's plasmon needs ε₁ near −3.5 and a small ε₂.", "From 0.51 eV to 0.69 eV, ε₁ is negative for one polarisation and positive for another, and that is the widest of several such stretches. But to count as hyperbolic it has to be larger in size than ε₂ in both, and no such range is 0.05 eV wide. Within that stretch it comes nearest at 0.60 eV, where ε is −51 + 78i at 10° from a and 12 + 52i at 30° from c."]}, "run_times": {"this_property": ["r²SCAN single point with independent-particle optics (12 atoms, 6×6×6 k-mesh, 187 bands, k·p interpolation between the k-points): 33 s on 16 vCPUs (AMD EPYC)."]}}